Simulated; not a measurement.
{"formula": "SrSeO3", "space_group": "P2_1/m", "property": "surface energy and band edges", "of": {"face": "(1 0 -1)", "termination": "Se, with 2 O at 0.25 Å beneath it as cut"}, "method": {"name": "r²SCAN on a slab, with HSE06 for the band edges that are marked so", "program": "dft", "known_error": "In our tests on ten faces, ionisation energies were on average 0.4 eV off in HSE06 and 0.8 in r²SCAN, and up to 1.1 and 1.7 too low (MgO), and seven faces' affinities 0.3 and 0.4 eV off on average, and up to 0.9 and 1.2; the surface energy is untested."}, "notes": ["The band edges are the crystal's own, and leave out the face's states in the gap.", "The cut breaks 10.8 Sr–O (2.62 Å) bonds per nm², for the two new faces together.", "The slab is bare and stoichiometric. A learned potential (PET-OMat) chose its cut and starting positions, from which r²SCAN relaxed it, with its middle held. A reconstruction may have been missed.", "The remaining notes are on the crystal's structure and ground state.", "The gap in r²SCAN is typically 20 to 30% too narrow, by our tests."], "structure": {"cell": {"a": 4.469, "b": 5.476, "c": 6.55, "beta": 107.23}, "sites": [["Sr", "2e", 0.1563, 0.25, 0.2997], ["Se", "2e", 0.4326, 0.25, 0.8422], ["O", "2e", 0.8275, 0.25, 0.8899], ["O", "4f", 0.3222, 0.0103, 0.6708]], "relaxed_in": "r²SCAN", "starting_structure": "a measured one from the Crystallography Open Database", "slab": {"atoms": 50, "thickness_A": 20.7, "surface_cell": {"a": 5.48, "b": 6.75, "gamma": 90.0}}}, "values": {"surface_energy_J_per_m2": 0.41, "ionisation_energy_eV": 6.19, "electron_affinity_eV": 1.96, "ionisation_energy_hse06_eV": 6.76, "electron_affinity_hse06_eV": 1.62, "gap_at_face_eV": 4.09, "filled_surface_states_above_valence_top_eV": 0.14, "tensile_surface_stress_averaged_over_directions_N_per_m": 0.1, "outer_atoms_move_out_from_slab_middle_A": {"Se": 0.11}}, "ground_state": {"method": "r²SCAN", "program": "dft", "energy_above_hull_meV_per_atom": 0, "magnetic_order": "none"}, "run_times": {"this_property": ["The learned potential PET-OMat, first guess at the structure, which DFT may not use (10 atoms): 10 s on 4 vCPUs (Intel Xeon).", "The learned potential PET-OMat, screening and relaxations of candidate slabs, 3 runs (at most 128 atoms): from 72 s (1 face) to 9.6 min (15 faces) on 16 vCPUs (AMD EPYC), summing to 12 min.", "r²SCAN relaxation in a fixed cell, 2 runs (30 atoms, cell with vacuum): 30 s (9 k-points, 6 steps) and 33 s (12 k-points, 7 steps) on 4 vCPUs (AMD EPYC 9R45).", "r²SCAN relaxation in a fixed cell, 4 runs (cell with vacuum): from 22 s (40 atoms, 12 k-points, 4 steps) to 27 s (40 atoms, 12 k-points, 5 steps) on 16 vCPUs (Intel Xeon), summing to 1.7 min.", "r²SCAN single point, 8 runs: from 10 s (10 atoms, 80 k-points) to 23 s (30 atoms, 12 k-points, cell with vacuum) on 4 vCPUs, summing to 2.3 min.", "r²SCAN single point, 4 runs (cell with vacuum): from 16 s (30 atoms, 20 k-points) to 22 s (40 atoms, 20 k-points) on 16 vCPUs (Intel Xeon), summing to 75 s.", "r²SCAN single point with band energies, 3 runs (cell with vacuum): from 37 s (40 atoms, 20 k-points, bands at 35 k-points) to 52 s (40 atoms, 20 k-points, bands at 33 k-points) on 16 vCPUs, summing to 2.2 min.", "r²SCAN single point with band energies, 2 runs (10 atoms, bands at 1 k-point): 4 s (36 k-points) and 4 s (54 k-points) on 4 vCPUs (AMD EPYC).", "HSE06 single point with band energies (10 atoms, 36 k-points, bands at 2 k-points): 10 s on 16 vCPUs (Intel Xeon).", "HSE06 single point, 3 runs (30 atoms, cell with vacuum): from 19 s (6 k-points) to 45 s (9 k-points) on 16 vCPUs, summing to 89 s.", "Together these used 5.3 vCPU-hours.", "These runs were for 3 cuts of its faces together."]}}